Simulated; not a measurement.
{"material": "amorphous Sn₅₃Zn₂₄Ga₂₃ oxide", "family": "amorphous oxide semiconductors", "design": {"base": "Sn", "second": "Ga", "second_percent": 23, "third": "Zn", "third_percent": 24, "fourth": null, "fourth_percent": 0}, "nominal_atomic_percent": {"Ga": 8.7, "O": 62.19, "Sn": 20.04, "Zn": 9.07}, "method": "One cell of this glass, which learned potentials quenched from the melt and DFT then relaxed. One cell's values scatter about the glass's. Springs kept the hot anions from pairing. So fast a quench leaves more disorder than a real glass has, and the composition may really crystallise or unmix. VASP then calculated the cells in r²SCAN+rVV10 at one k-point, without spin. A cell counts as relaxed if no force is over 0.15 eV/Å. A learned potential proposes how the ions follow a strain or a field, and directions in which it slides are pinned. That can leave one cell's modulus a fifth too high. The moduli are Voigt's averages, an upper bound. Neighbours are counted within 1.32 times the cation's usual distance to its three nearest anions, and their means are over the cations. The mean bond length averages each kind of bond's median. The formation energy is from the elements' crystals and molecules, whose runs had their own cutoff and k-meshes, with no correction. The electrons' responses are plain r²SCAN's. ε∞ is from our DFT code, by perturbation theory on a 3×3×3 mesh, with the cells as VASP had relaxed them. The ions' part of κ is VASP's, with Born charges from a finite field at one k-point. The spectrum is VASP's, of independent electrons on a 3×3×3 mesh, with the empty bands raised by HSE06's shift. Tauc's line is fitted where α is 30,000 to 200,000 per cm, and no gap is given where it ends well below the cells' lowest transitions. The index is at 633 nm, from our DFT code's ε∞, with that spectrum's dispersion.", "check_against_measurements": {"summary": "Against measurements on dense films and bulk glasses of oxides and oxynitrides, this method's mean error, and its root-mean-square error in a change, were: density 1% low and 5% (45 cases); Young's modulus 18% low and 21% (29 cases); index 1% high and 3% (34 cases); dielectric constant κ 3% low and 37% (76 cases); Tauc gap 13% low and 23% (31 cases, and 1 with no value). Over amorphous materials of all sorts, they were 1% high and 2% for 50 bond lengths, and 1% high and 13% for 53 coordination numbers. No formation energy or thermal conductivity was compared. Those cases had ε∞ from VASP's finite field at one k-point, so the index and κ with our DFT code's ε∞ haven't been compared with measurements.", "properties": {"density": {"bar": "met", "least_change_taken_as_resolved": "12%"}, "Young's modulus": {"bar": "missed, with an error in a change of 21% (23% among films), against a bar of 11% and 64% for predicting no change", "least_change_taken_as_resolved": "26%"}, "refractive index": {"bar": "missed, with an error in a change of 4.1% among films, against a bar of 3.5% and 19% for predicting no change", "least_change_taken_as_resolved": "7%"}, "dielectric constant κ": {"bar": "missed, with an error in a change of 37% (45% among films), against a bar of 15% and 90% for predicting no change", "least_change_taken_as_resolved": "57%"}, "mean bond length": {"bar": "missed, with an error in a change of 2.7% among films, against a bar of 2% and 22% for predicting no change", "least_change_taken_as_resolved": "4%"}, "mean coordination number": {"bar": "missed, with an error in a change of 13% (15% among films), against a bar of 10% and 69% for predicting no change", "least_change_taken_as_resolved": "17%"}}}, "atoms_in_the_cell": {"Ga": 8, "O": 61, "Sn": 20, "Zn": 9}, "density_g_per_cm3": 5.992, "youngs_modulus_gpa": 115.919, "mean_coordination": 5.189, "mean_bond_length_angstrom": 2.016, "formation_energy_ev_per_atom": -1.772, "static_dielectric_constant": 12.331, "refractive_index": 2.057, "bulk_modulus_gpa": 100.387, "shear_modulus_gpa": 44.327, "electronic_dielectric_constant": 4.042, "hse06_gap_between_levels_at_gamma_ev": 2.379, "failures": [], "structure_from_the_learned_potential": {"cubic_cell_side_angstrom": 10.803, "positions_angstrom": {"Ga": [[3.24, 9.241, 1.444], [6.881, 1.802, 3.282], [2.748, 7.178, 6.469], [3.075, 4.092, 6.957], [6.25, 6.85, 1.534], [9.757, 7.831, 8.826], [5.883, 5.715, 7.107], [1.754, 8.025, 9.484]], "O": [[2.673, 7.376, 1.732], [7.41, 10.481, 6.36], [3.234, 6.826, 9.974], [5.8, 2.078, 6.309], [10.395, 2.754, 4.84], [5.761, 0.387, 3.658], [4.428, 6.997, 7.325], [5.164, 3.21, 3.011], [8.213, 9.172, 8.609], [0.506, 6.699, 9.163], [3.799, 3.539, 0.482], [2.142, 9.371, 10.778], [9.91, 10.146, 6.75], [7.004, 6.335, 3.214], [3.565, 7.249, 4.71], [4.597, 9.638, 8.774], [1.136, 7.415, 5.338], [7.708, 3.052, 4.359], [7.248, 5.356, 0.838], [7.081, 2.337, 1.469], [10.289, 10.54, 1.211], [6.641, 7.617, 6.059], [9.942, 2.439, 1.649], [2.014, 5.571, 7.099], [9.324, 1.889, 7.013], [7.429, 4.254, 7.4], [10.737, 0.068, 3.857], [1.395, 4.525, 10.698], [3.436, 3.412, 5.313], [8.787, 7.021, 10.16], [0.136, 9.133, 9.31], [4.812, 5.623, 1.529], [6.49, 6.411, 8.722], [6.995, 1.183, 8.902], [2.029, 3.318, 8.366], [10.395, 4.565, 7.111], [9.231, 5.404, 4.942], [2.274, 8.534, 7.724], [9.416, 7.275, 7.121], [1.746, 0.55, 6.1], [2.337, 1.596, 3.241], [8.142, 0.328, 2.694], [10.682, 7.78, 2.76], [1.518, 1.502, 0.464], [9.65, 0.904, 9.761], [5.367, 8.266, 2.773], [6.503, 3.726, 9.893], [2.194, 4.873, 2.642], [4.71, 4.283, 7.776], [7.183, 10.556, 0.291], [1.989, 0.627, 8.89], [5.915, 7.992, 0.074], [5.576, 5.332, 5.335], [8.03, 8.557, 1.844], [4.039, 10.227, 5.85], [9.645, 4.281, 9.786], [2.418, 9.546, 3.095], [4.658, 10.34, 1.054], [9.744, 5.082, 2.308], [4.472, 1.669, 9.176], [8.773, 8.416, 4.382]], "Sn": [[5.572, 7.134, 4.473], [4.911, 7.677, 9.142], [8.303, 8.707, 6.333], [9.589, 9.555, 2.873], [7.88, 5.27, 9.703], [8.998, 6.585, 3.332], [1.849, 7.649, 3.528], [0.649, 10.742, 10.296], [5.972, 2.748, 8.183], [10.643, 0.908, 5.692], [2.773, 2.332, 9.962], [8.923, 3.674, 6.091], [2.995, 10.393, 7.521], [3.157, 3.345, 3.375], [8.542, 0.316, 8.045], [6.348, 9.933, 2.129], [5.801, 3.87, 1.029], [0.628, 4.778, 8.758], [2.915, 5.545, 0.832], [8.655, 1.123, 0.749]], "Zn": [[9.429, 3.463, 3.295], [5.747, 0.238, 5.708], [2.801, 0.11, 4.451], [5.62, 3.488, 5.05], [10.434, 4.227, 0.774], [10.671, 6.194, 6.074], [7.775, 8.665, 10.533], [0.656, 1.295, 2.34], [5.493, 0.115, 9.979]]}}, "structure_relaxed_by_dft": {"cubic_cell_side_angstrom": 10.761, "positions_angstrom": {"Ga": [[3.296, 9.161, 1.471], [6.889, 1.754, 3.326], [2.705, 7.12, 6.453], [2.998, 3.988, 6.906], [6.144, 6.798, 1.511], [9.67, 7.802, 8.744], [5.76, 5.524, 7.194], [1.719, 7.98, 9.451]], "O": [[2.644, 7.299, 1.697], [7.565, 10.709, 6.275], [3.22, 6.764, 9.895], [5.65, 2.034, 6.267], [10.369, 2.77, 4.835], [5.727, 0.357, 3.667], [4.44, 6.944, 7.245], [5.17, 3.205, 2.994], [8.146, 9.188, 8.55], [0.465, 6.671, 9.062], [3.784, 3.458, 0.465], [2.172, 9.305, 10.757], [9.977, 10.13, 6.786], [6.9, 6.344, 3.196], [3.517, 7.05, 4.663], [4.613, 9.596, 8.729], [1.115, 7.409, 5.334], [7.673, 3.037, 4.385], [7.196, 5.311, 0.837], [7.062, 2.28, 1.486], [10.27, 10.494, 1.259], [6.377, 8.327, 5.773], [9.917, 2.444, 1.69], [2.014, 5.512, 7.122], [9.42, 1.967, 7.088], [7.363, 4.139, 7.419], [10.743, 0.088, 3.904], [1.406, 4.457, 10.568], [3.491, 3.604, 5.21], [8.729, 6.969, 10.098], [0.088, 9.078, 9.345], [4.75, 5.546, 1.5], [6.461, 6.363, 8.68], [6.987, 1.139, 8.919], [1.92, 3.197, 8.263], [10.259, 4.684, 7.044], [9.149, 5.374, 4.802], [2.281, 8.505, 7.705], [9.197, 7.27, 7.044], [1.833, 0.672, 6.11], [2.374, 1.571, 3.252], [8.136, 0.292, 2.749], [10.672, 7.748, 2.719], [1.523, 1.493, 0.501], [9.655, 0.919, 9.784], [5.245, 8.239, 2.704], [6.441, 3.672, 9.852], [2.112, 4.791, 2.555], [4.6, 4.167, 7.818], [7.217, 10.459, 0.343], [1.94, 0.585, 8.878], [5.88, 7.955, 0.056], [5.853, 5.396, 5.391], [8.057, 8.449, 1.9], [4.028, 10.12, 5.838], [9.6, 4.215, 9.712], [2.436, 9.462, 3.112], [4.664, 10.339, 1.054], [9.688, 5.119, 2.19], [4.405, 1.578, 9.091], [8.846, 8.371, 4.409]], "Sn": [[5.518, 7.161, 4.487], [4.885, 7.646, 9.074], [8.244, 8.828, 6.28], [9.614, 9.525, 2.922], [7.845, 5.203, 9.665], [8.897, 6.614, 3.195], [1.832, 7.568, 3.5], [0.672, 10.665, 10.324], [5.929, 2.636, 8.148], [10.673, 0.955, 5.731], [2.726, 2.301, 9.898], [8.865, 3.665, 6.064], [3.015, 10.372, 7.515], [3.166, 3.328, 3.3], [8.604, 0.379, 8.065], [6.331, 9.87, 2.152], [5.78, 3.804, 1.023], [0.605, 4.754, 8.653], [2.88, 5.489, 0.778], [8.648, 1.112, 0.797]], "Zn": [[9.442, 3.566, 3.303], [5.768, 0.106, 5.716], [2.839, 0.085, 4.444], [5.63, 3.526, 5.035], [10.423, 4.166, 0.734], [10.482, 6.281, 5.955], [7.762, 8.61, 10.503], [0.675, 1.308, 2.383], [5.496, 0.081, 9.98]]}}, "run_times": ["r²SCAN response to a field in our DFT code, 4 runs (98 to 103 atoms): 26 to 29 s each on one H100."]}